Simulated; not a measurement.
{"formula": "KGe2Cl5", "space_group": "I4/mcm", "property": "Bader charges", "method": {"name": "r²SCAN+rVV10, with Bader's analysis of the density", "program": "our DFT code", "known_error": "In our tests on over 100 crystals, our DFT code's and VASP's mean charges of an element differed by 0.01 e in the median, and by about 0.3 e at most, in perchlorates, where our DFT code's match a calculation with all the electrons."}, "notes": ["A Bader charge is not an oxidation state: in a salt it's usually smaller, and in an alloy it also counts how the atoms share the space.", "Our own script averages the atoms' charges, and gives any maximum of the density on a bond between two like atoms of a non-metal or metalloid to those atoms.", "The remaining notes are on the crystal's structure and ground state.", "The gap of a halide in r²SCAN+rVV10 is typically 25 to 35% too narrow, by our tests."], "values": {"mean_charges_e": {"K": 0.88, "Ge": 1.17, "Cl": -0.64}, "mean_basin_volumes_Å3": {"K": 20.6, "Ge": 18.0, "Cl": 29.4}}, "structure": {"cell": {"a": 7.831, "c": 13.261}, "sites": [["K", "4a", 0, 0, 0.25], ["Ge", "8h", 0.2028, 0.7028, 0], ["Cl", "4c", 0, 0, 0], ["Cl", "16l", 0.1609, 0.6609, 0.3658]], "relaxed_in": "r²SCAN+rVV10", "starting_structure": "a calculated one from the Open Quantum Materials Database"}, "ground_state": {"method": "r²SCAN+rVV10", "program": "our DFT code", "energy_above_hull_meV_per_atom": 8, "magnetic_order": "none"}, "run_times": {"this_property": ["Our DFT code, r²SCAN+rVV10 single point with Bader charges (16 atoms, 5×5×5 k-mesh): 55 s on 4 vCPUs (Intel Xeon)."]}}